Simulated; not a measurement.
{"pair": "O–Ta", "atomic_numbers": [8, 73], "series": ["Short-range repulsion between O and another atom", "Short-range repulsion between Ta and another atom"], "about": "The energy of two neutral atoms as they're pushed together, over that of the separate atoms in the same method. It sets how an ion scatters and slows in plasma etching, sputtering and implantation. Each value is that of the lowest electronic state found with the nuclei at rest. A real collision can be too fast to stay in that state, and can eject electrons, and in a solid the neighbours change the last few eV.", "method": "All-electron calculations in PySCF, spin-unrestricted, with scalar relativity (spin-free X2C), Gaussian nuclei, density fitting and no spin–orbit coupling. The basis is Dyall's uncontracted all-electron triple-zeta one, to which we added even-tempered diffuse functions, and d and f functions in its gaps. It has no counterpoise correction. Of the functionals, r²SCAN is the main one, and only ωB97M-V has a term for dispersion.", "search": "At each distance r²SCAN searched the spins and the numbers of filled σ, π, δ and φ orbitals, in the like double-zeta basis, with real orbitals and the symmetry C2v. It moved one electron at a time, tried the neighbouring distances' configurations and orbitals, and tried opposite spins on the two atoms. The other methods ranked up to twelve of its configurations within 2 eV of its lowest, in that basis. Its own lowest few and each of theirs were then run in the triple-zeta basis, where each method gives its lowest. They all start from r²SCAN's orbitals, so they can miss a state that it puts higher or lacks, as where Hartree–Fock would part the two spins further, or slide into another of the same symmetry. No solution's stability was tested, so one may be a saddle point, and too high. For each free atom, up to eight within 2 eV were run in every method. A d-block atom was also run from every high-spin filling of its s and d orbitals, and of their hybrids. Under about 100 eV, Hartree–Fock then made a like search of its own for the pair, and gives the lower of its two results. MP2 and CCSD(T) weren't run on that search's states.", "correlated_methods": "CCSD(T) is unrestricted MP2 in the triple-zeta basis, plus the difference between CCSD(T) and MP2 in the double-zeta one, without its highest empty orbitals. For the pair it's the lowest over the configurations that are lowest in r²SCAN, ωB97M-V or MP2. A run with an amplitude over 0.6 has broken down, and isn't counted, for the pair or for an atom. CCSD(T) also needs the same Hartree–Fock determinant in both bases. So under 100 eV it isn't given where a jump in the difference between their MP2 correlation energies suggests otherwise, as at about 0.2% of points. MP2 and CCSD(T) correlate the outer 33 of the 81 electrons, and are given only at distances where a gap still lies between those and the rest. In MP2 tests of four heavy pairs that freeze shallow shells, that raised the repulsion by up to 4% at 20 to 110 eV, and by up to 16% at a few eV.", "formulas": "ZBL, Kr–C and Molière aren't calculations of this pair. They're the general screened Coulomb formulas that simulators of sputtering and implantation use, with the last two on Firsov's screening length, as in SDTrimSP's manual (Mutzke et al., report IPP 2019-02).", "numerical_checks": "A sample of 89 pairs was searched again, about twice as widely. Atoms with open d shells are the hardest to search, and there is one such atom in 39 of those pairs, and two in 14. Of the sample's 1845 distances, the second search was over 0.05 eV lower at 5 (at worst by 0.08 eV, for Mg–La at 2.2 Å, or 4% of its energy of 2.11 eV), and the first at 4 (at worst by 0.12 eV, for Br–Zr at 2 Å, or 7.1% of its energy of -1.67 eV). At 24 test geometries of 12 pairs, a much finer grid, exact integrals on the same density, and dropping fewer nearly dependent functions each moved r²SCAN's repulsion by at most 0.004 eV, and at most 0.7%.", "lab_check": "This sort of pair hasn't been checked against measurements, which we have only for pairs of noble gases. Pairs of noble gases missed our check against 26 curves of 14 pairs, which were fitted to the scattering of fast beams between 1954 and 1974, and mostly come from one review (Leonas, Sov. Phys. Usp. 15, 266 (1973)). At the middles of those curves, from 0.4 to 78 eV, r²SCAN's closest approach is off by a mean 5.4% (the mark was 5%, the signed mean is +3.7% and the worst 13%), CCSD(T)'s by 5.4% and the ZBL formula's by 9.7%. In its changes between pairs, of a mean 0.61 Å, r²SCAN is off by 21% (the mark was a third), with the right sign in 219 of the 222 over 0.1 Å.", "doubts": ["All the methods lack spin–orbit coupling, which is strong in Ta. In rough tests of six pairs with W, Pt, Pb or Bi (smeared r²SCAN without spin, in the double-zeta basis), it raised the repulsion by 8 to 48% at 2 to 5 eV, and moved it by up to 5% near 35 eV, and by at most 0.6% over 200 eV. So the last few eV are probably too low, and the free atom's spin needn't be the real one's."], "free_atoms_in_r²SCAN": {"O": {"spin": 2, "highest_filled_level_eV": -7.9}, "Ta": {"spin": 3, "highest_filled_level_eV": -4.72}}, "energies_eV": [{"distance_Å": 0.2, "r²SCAN": 9171.2, "LDA": 9163.8, "PBE0": 9169.4, "ωB97M-V": 9171.2, "Hartree–Fock": 9165.9, "MP2": 9166.0, "CCSD(T)": 9166.4, "ZBL": 10275.8, "Kr–C": 9668.7, "Molière": 9434.6}, {"distance_Å": 0.25, "r²SCAN": 5602.1, "LDA": 5595.0, "PBE0": 5601.2, "ωB97M-V": 5603.4, "Hartree–Fock": 5599.8, "MP2": 5599.0, "CCSD(T)": 5599.7, "ZBL": 6321.5, "Kr–C": 5955.8, "Molière": 5965.5}, {"distance_Å": 0.3, "r²SCAN": 3634.4, "LDA": 3627.6, "PBE0": 3634.2, "ωB97M-V": 3636.6, "Hartree–Fock": 3636.0, "MP2": 3632.9, "CCSD(T)": 3634.3, "ZBL": 4117.2, "Kr–C": 3883.8, "Molière": 4030.2}, {"distance_Å": 0.35, "r²SCAN": 2425.0, "LDA": 2418.9, "PBE0": 2425.0, "ωB97M-V": 2427.0, "Hartree–Fock": 2427.9, "MP2": 2422.0, "CCSD(T)": 2424.3, "ZBL": 2797.6, "Kr–C": 2637.6, "Molière": 2849.3}, {"distance_Å": 0.4, "r²SCAN": 1664.6, "LDA": 1659.2, "PBE0": 1664.6, "ωB97M-V": 1666.2, "Hartree–Fock": 1667.3, "MP2": 1660.9, "CCSD(T)": 1663.3, "ZBL": 1965.0, "Kr–C": 1847.7, "Molière": 2079.8}, {"distance_Å": 0.45, "r²SCAN": 1177.8, "LDA": 1172.8, "PBE0": 1177.8, "ωB97M-V": 1179.3, "Hartree–Fock": 1180.8, "MP2": 1174.2, "CCSD(T)": 1176.4, "ZBL": 1417.5, "Kr–C": 1326.9, "Molière": 1553.4}, {"distance_Å": 0.5, "r²SCAN": 853.9, "LDA": 849.1, "PBE0": 853.9, "ωB97M-V": 855.3, "Hartree–Fock": 857.4, "MP2": 850.6, "CCSD(T)": 852.8, "ZBL": 1045.2, "Kr–C": 972.8, "Molière": 1180.2}, {"distance_Å": 0.6, "r²SCAN": 465.0, "LDA": 461.1, "PBE0": 465.2, "ωB97M-V": 466.4, "Hartree–Fock": 469.1, "MP2": 462.6, "CCSD(T)": 464.4, "ZBL": 598.3, "Kr–C": 549.6, "Molière": 706.1}, {"distance_Å": 0.7, "r²SCAN": 256.9, "LDA": 253.5, "PBE0": 257.1, "ωB97M-V": 258.1, "Hartree–Fock": 261.1, "MP2": 254.8, "CCSD(T)": 256.6, "ZBL": 360.8, "Kr–C": 327.1, "Molière": 436.6}, {"distance_Å": 0.8, "r²SCAN": 142.7, "LDA": 139.9, "PBE0": 142.8, "ωB97M-V": 143.6, "Hartree–Fock": 146.1, "MP2": 140.9, "CCSD(T)": 142.5, "ZBL": 226.1, "Kr–C": 202.4, "Molière": 276.0}, {"distance_Å": 0.9, "r²SCAN": 79.16, "LDA": 76.66, "PBE0": 79.25, "ωB97M-V": 79.99, "Hartree–Fock": 82.4, "MP2": 77.82, "CCSD(T)": 79.29, "ZBL": 146.0, "Kr–C": 128.9, "Molière": 177.4}, {"distance_Å": 1.0, "r²SCAN": 43.0, "LDA": 40.8, "PBE0": 43.13, "ωB97M-V": 43.84, "Hartree–Fock": 46.26, "MP2": 42.1, "CCSD(T)": 43.42, "ZBL": 96.64, "Kr–C": 84.02, "Molière": 115.5}, {"distance_Å": 1.1, "r²SCAN": 21.62, "LDA": 19.58, "PBE0": 21.83, "ωB97M-V": 22.23, "Hartree–Fock": 25.08, "MP2": 20.99, "CCSD(T)": 21.97, "ZBL": 65.28, "Kr–C": 55.69, "Molière": 75.94}, {"distance_Å": 1.2, "r²SCAN": 8.406, "LDA": 6.35, "PBE0": 8.644, "ωB97M-V": 8.896, "Hartree–Fock": 12.28, "MP2": 7.781, "CCSD(T)": 8.734, "ZBL": 44.91, "Kr–C": 37.41, "Molière": 50.35}, {"distance_Å": 1.3, "r²SCAN": 0.339, "LDA": -1.684, "PBE0": 0.577, "ωB97M-V": 0.773, "Hartree–Fock": 4.398, "MP2": -0.272, "CCSD(T)": 0.649, "ZBL": 31.4, "Kr–C": 25.39, "Molière": 33.62}, {"distance_Å": 1.4, "r²SCAN": -4.408, "LDA": -6.364, "PBE0": -4.145, "ωB97M-V": -3.995, "Hartree–Fock": -0.274, "MP2": -4.991, "CCSD(T)": -4.125, "ZBL": 22.28, "Kr–C": 17.37, "Molière": 22.58}, {"distance_Å": 1.5, "r²SCAN": -6.973, "LDA": -8.85, "PBE0": -6.671, "ωB97M-V": -6.557, "Hartree–Fock": -2.781, "MP2": -7.516, "CCSD(T)": -6.725, "ZBL": 16.03, "Kr–C": 11.97, "Molière": 15.25}], "closest_approach": {"about": "The turning point of a head-on collision with that energy in the centre-of-mass frame, by interpolating each method's energies.", "values": [{"energy_eV": 1, "distance_Å": {"r²SCAN": 1.289, "LDA": 1.26, "PBE0": 1.293, "ωB97M-V": 1.296, "Hartree–Fock": 1.366, "MP2": 1.28, "CCSD(T)": 1.294, "ZBL": 2.51, "Kr–C": 2.198, "Molière": 2.22}, "formulas'_errors_in_%_of_r²SCAN's_distance": {"ZBL": 94.6, "Kr–C": 70.4, "Molière": 72.2}, "of_the_methods_but_Hartree–Fock": {"spread_in_%_of_r²SCAN's_distance": 2.8, "against_ZBL": "all stop the atoms closer together"}}, {"energy_eV": 3, "distance_Å": {"r²SCAN": 1.261, "LDA": 1.236, "PBE0": 1.264, "ωB97M-V": 1.267, "Hartree–Fock": 1.325, "MP2": 1.253, "CCSD(T)": 1.265, "ZBL": 2.074, "Kr–C": 1.883, "Molière": 1.925}, "formulas'_errors_in_%_of_r²SCAN's_distance": {"ZBL": 64.5, "Kr–C": 49.4, "Molière": 52.7}, "of_the_methods_but_Hartree–Fock": {"spread_in_%_of_r²SCAN's_distance": 2.5, "against_ZBL": "all stop the atoms closer together"}}, {"energy_eV": 10, "distance_Å": {"r²SCAN": 1.185, "LDA": 1.167, "PBE0": 1.187, "ωB97M-V": 1.19, "Hartree–Fock": 1.224, "MP2": 1.179, "CCSD(T)": 1.188, "ZBL": 1.65, "Kr–C": 1.549, "Molière": 1.609}, "formulas'_errors_in_%_of_r²SCAN's_distance": {"ZBL": 39.3, "Kr–C": 30.7, "Molière": 35.8}, "of_the_methods_but_Hartree–Fock": {"spread_in_%_of_r²SCAN's_distance": 1.9, "against_ZBL": "all stop the atoms closer together"}}, {"energy_eV": 30, "distance_Å": {"r²SCAN": 1.055, "LDA": 1.045, "PBE0": 1.056, "ωB97M-V": 1.058, "Hartree–Fock": 1.072, "MP2": 1.051, "CCSD(T)": 1.057, "ZBL": 1.313, "Kr–C": 1.257, "Molière": 1.329}, "formulas'_errors_in_%_of_r²SCAN's_distance": {"ZBL": 24.5, "Kr–C": 19.1, "Molière": 26.0}, "of_the_methods_but_Hartree–Fock": {"spread_in_%_of_r²SCAN's_distance": 1.3, "against_ZBL": "all stop the atoms closer together"}}, {"energy_eV": 100, "distance_Å": {"r²SCAN": 0.861, "LDA": 0.856, "PBE0": 0.861, "ωB97M-V": 0.862, "Hartree–Fock": 0.866, "MP2": 0.858, "CCSD(T)": 0.861, "ZBL": 0.992, "Kr–C": 0.959, "Molière": 1.034}, "formulas'_errors_in_%_of_r²SCAN's_distance": {"ZBL": 15.2, "Kr–C": 11.4, "Molière": 20.2}, "of_the_methods_but_Hartree–Fock": {"spread_in_%_of_r²SCAN's_distance": 0.7, "against_ZBL": "all stop the atoms closer together"}}, {"energy_eV": 300, "distance_Å": {"r²SCAN": 0.674, "LDA": 0.672, "PBE0": 0.674, "ωB97M-V": 0.674, "Hartree–Fock": 0.676, "MP2": 0.672, "CCSD(T)": 0.673, "ZBL": 0.739, "Kr–C": 0.717, "Molière": 0.782}, "formulas'_errors_in_%_of_r²SCAN's_distance": {"ZBL": 9.6, "Kr–C": 6.5, "Molière": 16.0}, "of_the_methods_but_Hartree–Fock": {"spread_in_%_of_r²SCAN's_distance": 0.4, "against_ZBL": "all stop the atoms closer together"}}, {"energy_eV": 1000, "distance_Å": {"r²SCAN": 0.4752, "LDA": 0.4744, "PBE0": 0.4752, "ωB97M-V": 0.4754, "Hartree–Fock": 0.4757, "MP2": 0.4746, "CCSD(T)": 0.4749, "ZBL": 0.508, "Kr–C": 0.4954, "Molière": 0.531}, "formulas'_errors_in_%_of_r²SCAN's_distance": {"ZBL": 6.8, "Kr–C": 4.3, "Molière": 11.8}, "of_the_methods_but_Hartree–Fock": {"spread_in_%_of_r²SCAN's_distance": 0.2, "against_ZBL": "all stop the atoms closer together"}}, {"energy_eV": 3000, "distance_Å": {"r²SCAN": 0.3233, "LDA": 0.323, "PBE0": 0.3233, "ωB97M-V": 0.3234, "Hartree–Fock": 0.3234, "MP2": 0.3232, "CCSD(T)": 0.3233, "ZBL": 0.3406, "Kr–C": 0.3329, "Molière": 0.3422}, "formulas'_errors_in_%_of_r²SCAN's_distance": {"ZBL": 5.4, "Kr–C": 3.0, "Molière": 5.9}, "of_the_methods_but_Hartree–Fock": {"spread_in_%_of_r²SCAN's_distance": 0.1, "against_ZBL": "all stop the atoms closer together"}}]}, "momentum_transfer_cross_section": {"about": "The classical scattering integral of 1 − cos θ over the impact area, at that energy in the centre-of-mass frame, by our own quadrature. A calculated curve counts only where it's positive, so the pair's attraction is left out. The nuclear stopping is the energy that the moving atom loses to one at rest, integrated over the impact area, and so is that area times half its loss in a head-on collision. It's for the elements' mean masses, and leaves out electronic stopping.", "values": [{"energy_eV": 100, "area_Å²": {"r²SCAN": 2.7, "LDA": 2.66, "PBE0": 2.7, "ωB97M-V": 2.71, "Hartree–Fock": 2.74, "MP2": 2.68, "CCSD(T)": 2.7, "ZBL": 3.68, "Kr–C": 3.43, "Molière": 3.93}, "formulas'_errors_in_%_of_r²SCAN's_area": {"ZBL": 36.3, "Kr–C": 27.1, "Molière": 45.9}, "nuclear_stopping": {"O on Ta": {"energy_in_the_laboratory_eV": 109, "eV_Å²": {"r²SCAN": 43.8, "ZBL": 59.7}}, "Ta on O": {"energy_in_the_laboratory_eV": 1231, "eV_Å²": {"r²SCAN": 495.0, "ZBL": 675.0}}}}, {"energy_eV": 300, "area_Å²": {"r²SCAN": 1.71, "LDA": 1.7, "PBE0": 1.71, "ωB97M-V": 1.72, "Hartree–Fock": 1.72, "MP2": 1.71, "CCSD(T)": 1.71, "ZBL": 2.11, "Kr–C": 1.99, "Molière": 2.35}, "formulas'_errors_in_%_of_r²SCAN's_area": {"ZBL": 23.1, "Kr–C": 16.0, "Molière": 37.0}, "nuclear_stopping": {"O on Ta": {"energy_in_the_laboratory_eV": 327, "eV_Å²": {"r²SCAN": 83.5, "ZBL": 103.0}}, "Ta on O": {"energy_in_the_laboratory_eV": 3693, "eV_Å²": {"r²SCAN": 944.0, "ZBL": 1160.0}}}}, {"energy_eV": 1000, "area_Å²": {"r²SCAN": 0.907, "LDA": 0.904, "PBE0": 0.908, "ωB97M-V": 0.909, "Hartree–Fock": 0.91, "MP2": 0.905, "CCSD(T)": 0.907, "ZBL": 1.04, "Kr–C": 0.99, "Molière": 1.16}, "formulas'_errors_in_%_of_r²SCAN's_area": {"ZBL": 14.8, "Kr–C": 9.1, "Molière": 28.2}, "nuclear_stopping": {"O on Ta": {"energy_in_the_laboratory_eV": 1088, "eV_Å²": {"r²SCAN": 147.0, "ZBL": 169.0}}, "Ta on O": {"energy_in_the_laboratory_eV": 12310, "eV_Å²": {"r²SCAN": 1670.0, "ZBL": 1910.0}}}}, {"energy_eV": 3000, "area_Å²": {"r²SCAN": 0.442, "LDA": 0.441, "PBE0": 0.442, "ωB97M-V": 0.442, "Hartree–Fock": 0.442, "MP2": 0.441, "CCSD(T)": 0.441, "ZBL": 0.494, "Kr–C": 0.472, "Molière": 0.523}, "formulas'_errors_in_%_of_r²SCAN's_area": {"ZBL": 11.9, "Kr–C": 7.0, "Molière": 18.5}, "nuclear_stopping": {"O on Ta": {"energy_in_the_laboratory_eV": 3265, "eV_Å²": {"r²SCAN": 215.0, "ZBL": 241.0}}, "Ta on O": {"energy_in_the_laboratory_eV": 36930, "eV_Å²": {"r²SCAN": 2430.0, "ZBL": 2730.0}}}}]}, "electronic_states": {"about": "In r²SCAN. The screening is the energy as a share of the bare nuclei's repulsion. The spin is the excess of electrons with one spin over those with the other, or 2S. Where S² is well over S(S + 1), the determinant mixes several spin states, and its spin needn't be the true ground state's. Other methods' spins are given where their lowest configuration's differs. A dipole is positive if the second atom's end is. The next configuration's energy is over the lowest's, and is given only where one that was run lies within 1 eV. It has to differ in its numbers of σ, π, δ or φ electrons, or of doubly filled orbitals.", "values": [{"distance_Å": 0.2, "screening": 0.218, "electrons": "29 σ, 32 π, 16 δ, 4 φ", "spin": 1, "S²": 0.75, "highest_filled_level_eV": -3.15, "dipole_D": -1.09, "starts_tried": 5}, {"distance_Å": 0.25, "screening": 0.167, "electrons": "29 σ, 32 π, 16 δ, 4 φ", "spin": 1, "S²": 0.75, "highest_filled_level_eV": -3.11, "dipole_D": -1.59, "starts_tried": 6}, {"distance_Å": 0.3, "screening": 0.13, "electrons": "29 σ, 32 π, 16 δ, 4 φ", "spin": 1, "S²": 0.75, "highest_filled_level_eV": -3.14, "dipole_D": -2.27, "starts_tried": 6}, {"distance_Å": 0.35, "screening": 0.101, "electrons": "29 σ, 32 π, 16 δ, 4 φ", "spin": 1, "S²": 0.75, "highest_filled_level_eV": -3.52, "dipole_D": -1.82, "starts_tried": 7}, {"distance_Å": 0.4, "screening": 0.0792, "electrons": "29 σ, 32 π, 16 δ, 4 φ", "spin": 1, "S²": 0.75, "highest_filled_level_eV": -4.02, "dipole_D": -0.7, "starts_tried": 9}, {"distance_Å": 0.45, "screening": 0.063, "electrons": "29 σ, 32 π, 16 δ, 4 φ", "spin": 1, "S²": 0.75, "highest_filled_level_eV": -4.26, "dipole_D": -0.39, "starts_tried": 14}, {"distance_Å": 0.5, "screening": 0.0508, "electrons": "29 σ, 32 π, 16 δ, 4 φ", "spin": 1, "S²": 0.75, "highest_filled_level_eV": -3.72, "dipole_D": -0.31, "next_configuration_eV": 0.39, "starts_tried": 17}, {"distance_Å": 0.6, "screening": 0.0332, "electrons": "30 σ, 32 π, 15 δ, 4 φ", "spin": 1, "S²": 0.76, "highest_filled_level_eV": -4.09, "dipole_D": 0.23, "next_configuration_eV": 0.7, "starts_tried": 16}, {"distance_Å": 0.7, "screening": 0.0214, "electrons": "30 σ, 32 π, 15 δ, 4 φ", "spin": 1, "S²": 0.76, "highest_filled_level_eV": -2.87, "dipole_D": 0.54, "spin_in_other_methods": {"Hartree–Fock": 3}, "next_configuration_eV": 0.84, "starts_tried": 15}, {"distance_Å": 0.8, "screening": 0.0136, "electrons": "31 σ, 32 π, 14 δ, 4 φ", "spin": 1, "S²": 1.76, "highest_filled_level_eV": -3.2, "dipole_D": -4.26, "spin_in_other_methods": {"LDA": 3, "PBE0": 3, "ωB97M-V": 3, "Hartree–Fock": 3, "MP2": 3, "CCSD(T)": 3}, "next_configuration_eV": 0.54, "starts_tried": 19}, {"distance_Å": 0.9, "screening": 0.00847, "electrons": "31 σ, 32 π, 14 δ, 4 φ", "spin": 3, "S²": 3.76, "highest_filled_level_eV": -3.51, "dipole_D": -3.54, "next_configuration_eV": 0.81, "starts_tried": 20}, {"distance_Å": 1.0, "screening": 0.00511, "electrons": "31 σ, 32 π, 14 δ, 4 φ", "spin": 3, "S²": 3.76, "highest_filled_level_eV": -3.36, "dipole_D": -2.55, "next_configuration_eV": 0.76, "starts_tried": 23}, {"distance_Å": 1.1, "screening": 0.00283, "electrons": "32 σ, 32 π, 13 δ, 4 φ", "spin": 1, "S²": 1.43, "highest_filled_level_eV": -3.98, "dipole_D": -2.11, "spin_in_other_methods": {"PBE0": 3, "Hartree–Fock": 3}, "next_configuration_eV": 0.03, "starts_tried": 19}, {"distance_Å": 1.2, "screening": 0.0012, "electrons": "32 σ, 32 π, 13 δ, 4 φ", "spin": 1, "S²": 1.28, "highest_filled_level_eV": -4.11, "dipole_D": -1.02, "spin_in_other_methods": {"Hartree–Fock": 3}, "next_configuration_eV": 0.23, "starts_tried": 35}, {"distance_Å": 1.3, "screening": 5.24e-05, "electrons": "32 σ, 32 π, 13 δ, 4 φ", "spin": 1, "S²": 1.21, "highest_filled_level_eV": -4.24, "dipole_D": 0.01, "next_configuration_eV": 0.33, "starts_tried": 36}, {"distance_Å": 1.4, "screening": -0.000734, "electrons": "32 σ, 32 π, 13 δ, 4 φ", "spin": 1, "S²": 1.2, "highest_filled_level_eV": -4.4, "dipole_D": 0.96, "next_configuration_eV": 0.35, "starts_tried": 37}, {"distance_Å": 1.5, "screening": -0.00124, "electrons": "32 σ, 32 π, 13 δ, 4 φ", "spin": 1, "S²": 1.22, "highest_filled_level_eV": -4.57, "dipole_D": 1.8, "next_configuration_eV": 0.33, "starts_tried": 37}]}, "convergence_with_the_basis": [{"distance_Å": 0.3, "r²SCAN_eV": {"double_zeta": 3664.5, "triple_zeta": 3634.4, "quadruple_zeta": 3631.0}, "triple_over_quadruple_in_%": 0.1}, {"distance_Å": 0.7, "r²SCAN_eV": {"double_zeta": 263.2, "triple_zeta": 256.9, "quadruple_zeta": 256.1}, "triple_over_quadruple_in_%": 0.3}, {"distance_Å": 1.1, "r²SCAN_eV": {"double_zeta": 22.27, "triple_zeta": 21.62, "quadruple_zeta": 21.46}, "triple_over_quadruple_in_%": 0.7}, {"distance_Å": 1.2, "r²SCAN_eV": {"double_zeta": 8.76, "triple_zeta": 8.406, "quadruple_zeta": 8.308}, "triple_over_quadruple_in_%": 1.2}], "against_VASP": {"about": "How close VASP's PAW files can come. These are other runs than those above: r²SCAN without spin and with Fermi smearing of 0.3 eV, for the pair and its atoms, so that both codes treat spin and occupations alike. The values are free energies. VASP had its PBE-made files, a cubic box of 11 Å and the stated cutoff. Its error is against PySCF with all electrons, and includes those of its frozen cores, its overlapping spheres, its cutoff and its box, and that of PySCF's basis. The box's reached 3.5% in tests with Cs, at 3 eV. VASP's error is given as a percentage only where the all-electron repulsion is over 3 eV. A null is a run that didn't converge or finish, as VASP's may not where its spheres overlap far.", "values": [{"distance_Å": 0.8, "all_electrons_eV": 140.1, "VASP_eV": {"O and Ta at 400 eV": 91.06, "O and Ta_pv at 400 eV": 165.3, "O_h_GW and Ta_sv_GW at 900 eV": 145.1}, "error_in_%": {"O and Ta at 400 eV": -35.0, "O and Ta_pv at 400 eV": 18.0, "O_h_GW and Ta_sv_GW at 900 eV": 3.6}}, {"distance_Å": 0.9, "all_electrons_eV": 76.88, "VASP_eV": {"O and Ta at 400 eV": 55.96, "O and Ta_pv at 400 eV": 100.4, "O_h_GW and Ta_sv_GW at 900 eV": 82.78}, "error_in_%": {"O and Ta at 400 eV": -27.2, "O and Ta_pv at 400 eV": 30.6, "O_h_GW and Ta_sv_GW at 900 eV": 7.7}}, {"distance_Å": 1.0, "all_electrons_eV": 40.71, "VASP_eV": {"O and Ta at 400 eV": 32.22, "O and Ta_pv at 400 eV": 57.66, "O_h_GW and Ta_sv_GW at 900 eV": 44.81}, "error_in_%": {"O and Ta at 400 eV": -20.9, "O and Ta_pv at 400 eV": 41.6, "O_h_GW and Ta_sv_GW at 900 eV": 10.1}}, {"distance_Å": 1.1, "all_electrons_eV": 19.12, "VASP_eV": {"O and Ta at 400 eV": 15.98, "O and Ta_pv at 400 eV": 29.53, "O_h_GW and Ta_sv_GW at 900 eV": 21.32}, "error_in_%": {"O and Ta at 400 eV": -16.4, "O and Ta_pv at 400 eV": 54.4, "O_h_GW and Ta_sv_GW at 900 eV": 11.5}}, {"distance_Å": 1.2, "all_electrons_eV": 5.884, "VASP_eV": {"O and Ta at 400 eV": 4.849, "O and Ta_pv at 400 eV": 11.43, "O_h_GW and Ta_sv_GW at 900 eV": 6.879}, "error_in_%": {"O and Ta at 400 eV": -17.6, "O and Ta_pv at 400 eV": 94.2, "O_h_GW and Ta_sv_GW at 900 eV": 16.9}}, {"distance_Å": 1.3, "all_electrons_eV": -2.188, "VASP_eV": {"O and Ta at 400 eV": -2.531, "O and Ta_pv at 400 eV": 0.351, "O_h_GW and Ta_sv_GW at 900 eV": -1.736}}, {"distance_Å": 1.4, "all_electrons_eV": -6.921, "VASP_eV": {"O and Ta at 400 eV": -7.042, "O and Ta_pv at 400 eV": -5.911, "O_h_GW and Ta_sv_GW at 900 eV": -6.688}}, {"distance_Å": 1.5, "all_electrons_eV": -9.461, "VASP_eV": {"O and Ta at 400 eV": -9.464, "O and Ta_pv at 400 eV": -9.08, "O_h_GW and Ta_sv_GW at 900 eV": -9.334}}, {"distance_Å": 1.6, "all_electrons_eV": -10.57, "VASP_eV": {"O and Ta at 400 eV": -10.5, "O and Ta_pv at 400 eV": -10.41, "O_h_GW and Ta_sv_GW at 900 eV": -10.5}}, {"distance_Å": 1.8, "all_electrons_eV": -10.43, "VASP_eV": {"O and Ta at 400 eV": -10.31, "O and Ta_pv at 400 eV": -10.36, "O_h_GW and Ta_sv_GW at 900 eV": -10.39}}, {"distance_Å": 2.0, "all_electrons_eV": -8.943, "VASP_eV": {"O and Ta at 400 eV": -8.827, "O and Ta_pv at 400 eV": -8.898, "O_h_GW and Ta_sv_GW at 900 eV": -8.91}}]}, "run_times": ["a free atom's levels in PySCF, in r²SCAN and then Hartree–Fock, to choose its frozen core, 2 runs (1 atoms): 2 to 37 s each on 16 vCPUs (AMD EPYC).", "all-electron runs of a free atom in PySCF: a search of its configurations in r²SCAN, and then LDA, PBE0, ωB97M-V, Hartree–Fock, MP2 and CCSD(T), 2 runs (1 atoms): 7 to 904 s each on 16 vCPUs (AMD EPYC).", "all-electron runs of the pair at each distance in PySCF: a search of its configurations in r²SCAN, and then LDA, PBE0, ωB97M-V, Hartree–Fock, MP2 and CCSD(T) (2 atoms): 3,032 s on 32 vCPUs (AMD EPYC).", "a search of the pair's configurations, in all-electron Hartree–Fock in PySCF (2 atoms): 1,123 s on 16 vCPUs (AMD EPYC).", "all-electron runs of a free atom in PySCF, from each high-spin filling of its s and d orbitals: r²SCAN, LDA, PBE0, ωB97M-V, Hartree–Fock, MP2 and CCSD(T) (1 atoms): 294 s on 16 vCPUs (AMD EPYC).", "all-electron r²SCAN single points without spin in PySCF, of the pair and its atoms (2 atoms): 108 s on 16 vCPUs (AMD EPYC)."]}